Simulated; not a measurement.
{"formula": "IrPdCuSn", "space_group": "F-43m", "property": "orbital make-up of the electronic states", "method": {"name": "r²SCAN, with Löwdin's projections of the states", "program": "our DFT code", "known_error": "In our tests on 61 crystals, our DFT code and VASP agreed within 0.05 eV on a centre and 1 point on a share nine times in ten, but another choice of orbitals often changes a share by 10 to 60% of itself, and typically moves a centre by 0.1 eV, or by 0.3 for an early metal's d and 0.7 for a metal's p."}, "notes": ["Our DFT code projects the states on free atoms' orbitals, made orthogonal by Löwdin's method, and our own script averages over energy, so counts and shares are approximate.", "A shell's centre is the mean energy of the middle 80% of its filled states, over all its element's atoms, and its marks are the means around their 10% and 90% points. Its count includes its share of the bonds, so a formally empty shell has one too.", "Energies are from the Fermi level, and states are counted down to −12 eV, or −17 for Sn 5s and Sn 5p. A shell may have gaps between its marks, so its centre is a mean and needn't be a level. Weight in a distant band can pull a mark far out, and the centre too.", "Densities of states are of both spins, and are converged to about 5%, except beside narrow peaks and in dips. Those at the Fermi level are averaged over about 0.1 eV, so beside a steep edge they take in its tail.", "The rest of the states lies in shells that aren't named, such as most elements' outer s, or in no orbital, as between the atoms. Most metals' empty p shells aren't projected on, so their neighbours' counts and shares take in part of that weight.", "These states are calculated without spin–orbit coupling, which would split Ir 5d and Sn 5p."], "structure": {"cell": {"a": 6.231}, "sites": [["Ir", "4a", 0, 0, 0], ["Pd", "4b", 0.5, 0.5, 0.5], ["Cu", "4c", 0.25, 0.25, 0.25], ["Sn", "4d", 0.75, 0.75, 0.75]], "relaxed_in": "r²SCAN", "starting_structure": "a calculated one from the Alexandria database"}, "values": {"filled_shells": {"Ir 5d": {"electrons_per_atom": 8.3, "centre_eV": -2.79, "lower_mark_eV": -5.3, "upper_mark_eV": -1.0}, "Pd 4d": {"electrons_per_atom": 9.4, "centre_eV": -3.59, "lower_mark_eV": -5.5, "upper_mark_eV": -1.6}, "Cu 3d": {"electrons_per_atom": 9.8, "centre_eV": -2.67, "lower_mark_eV": -4.2, "upper_mark_eV": -1.4}, "Sn 5s": {"electrons_per_atom": 1.3, "centre_eV": -8.9, "lower_mark_eV": -10.4, "upper_mark_eV": -3.7}, "Sn 5p": {"electrons_per_atom": 2.7, "centre_eV": -4.72, "lower_mark_eV": -6.8, "upper_mark_eV": -1.5}}, "states_at_the_fermi_level_per_eV_per_atom": 0.46, "mean_states_per_eV_per_atom_in_ranges_from_the_fermi_level": {"−1.5 to 0 eV": 0.8, "−0.3 to 0 eV": 0.4, "0 to 0.3 eV": 0.43, "0 to 1.5 eV": 0.37}, "shares_at_the_fermi_level_percent": {"Ir 5d": 38, "Pd 4d": 19, "Sn 5p": 17, "Cu 3d": 7, "Sn 5s": 2, "the rest": 17}, "states_at_the_fermi_level_per_eV_per_atom_of_its_element": {"Ir 5d": 0.68, "Pd 4d": 0.34, "Cu 3d": 0.13, "Sn 5s": 0.045, "Sn 5p": 0.32}}, "ground_state": {"method": "r²SCAN", "program": "our DFT code", "energy_above_hull_meV_per_atom": 64, "magnetic_order": "none"}, "notes_on_the_results": {"notes": ["Within 1.5 eV of the Fermi level the density of states, per eV and atom and averaged over about 0.1 eV, is highest (1.89) at −1.35 eV. It stays above half of that from −1.63 to −0.98 eV, which reaches beyond those 1.5 eV. Within 1.5 eV of the Fermi level it is lowest (0.25) at −0.55 eV."]}, "run_times": {"this_property": ["Our DFT code, r²SCAN single point with density of states (4 atoms, 10×10×10 k-mesh, 18×18×18 k-mesh for the density of states): 19 s on 4 vCPUs (AMD EPYC)."]}}